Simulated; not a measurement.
{"formula": "Ti6Pb2O", "space_group": "P-3m1", "property": "surface energy and work function", "of": {"face": "(1 0 -1 0)", "termination": "TiPb, with 2 Ti at 0.88 Å beneath it as cut"}, "method": {"name": "r²SCAN on a slab", "program": "dft", "known_error": "In our r²SCAN tests on four faces of Fe and Ni, work functions were 0.25 to 1.0 eV too low, and Fe's mean surface energy matched measurement; other magnets' are untested."}, "notes": ["Those differ slightly, which adds to the error of any difference between the runs, and can by itself fail a check.", "The slab was started in the crystal's magnetic order, and no other was tried at the face.", "The surface stress is rough: in our test on one face of a metal, it went from 0.8 to 1.9 N/m with the mesh and the thickness.", "The moments are sizes, for each element's outermost atoms, however deep those lie. Each is within a sphere whose radius is about 0.4 of its atom's shortest bond, so a change in that bond at the face changes the value by that alone.", "The cut breaks 27.8 Ti–Pb (2.98 to 3.01 Å) and 13.9 Ti–Ti (3.09 to 3.10 Å) bonds per nm², for the two new faces together.", "The slab is bare and stoichiometric. A learned potential (PET-OMat) chose its cut and starting positions, from which r²SCAN relaxed it. A reconstruction may have been missed, and no other thickness was tried.", "The values leave out spin–orbit coupling."], "caution": "The crystal's structure or ground state is in some doubt; see the notes after the results.", "values": {"surface_energy_J_per_m2": 1.22, "work_function_eV": 4.16, "tensile_surface_stress_averaged_over_directions_N_per_m": 1.6, "outer_atoms_move_out_from_slab_middle_A": {"Ti": -0.09, "Pb": 0.12}, "moment_within_spheres_of_topmost_atoms_μB": {"Ti": 0.76}, "their_moment_within_spheres_in_the_crystal_μB": {"Ti": 0.25}}, "structure": {"cell": {"a": 5.992, "c": 4.808}, "sites": [["Ti", "6i", 0.1612, 0.8388, 0.2655], ["Pb", "2d", "1/3", "2/3", 0.7626], ["O", "1a", 0, 0, 0]], "relaxed_in": "r²SCAN", "starting_structure": "a calculated one from the Open Quantum Materials Database", "slab": {"atoms": 18, "thickness_A": 10.4, "surface_cell": {"a": 4.81, "b": 5.99, "gamma": 90.3}}}, "ground_state": {"method": "r²SCAN", "program": "dft", "energy_above_hull_meV_per_atom": 0, "magnetic_order": "antiferromagnetic", "kind_of_order_is_decided_in_this_method": false}, "notes_on_the_results": {"notes": ["The remaining notes are on the crystal's structure and ground state.", "The magnetic order is undecided, since the lowest states are too close to rank with confidence. DFT often gives a metal weak moments that the real one lacks, so this one's may not be real.", "In its magnetic order, a distortion strains the crystal by up to 0.4% and shifts atoms by up to 0.03 Å, which is averaged out in the structure that is given."]}, "run_times": {"this_property": ["The learned potential PET-OMat, first guess at the structure, which DFT may not use (9 atoms): 8 s on 4 vCPUs (AMD EPYC).", "The learned potential PET-OMat, screening and relaxations of candidate slabs, 3 runs (at most 96 atoms): from 39 s (1 face) to 2.0 min (12 faces) on 16 vCPUs, summing to 3.5 min.", "r²SCAN relaxation in a fixed cell, 3 runs (spin-polarised, cell with vacuum): from 2.7 min (27 atoms, 36 k-points, 7 steps) to 10 min (54 atoms, 20 k-points, 6 steps) on 16 vCPUs (AMD EPYC), summing to 16 min.", "r²SCAN single point, 5 runs (spin-polarised): from 82 s (9 atoms, 1,539 k-points) to 14 min (54 atoms, 40 k-points, cell with vacuum) on 16 vCPUs (AMD EPYC), summing to 25 min.", "r²SCAN single point, 3 runs (spin-polarised): from 94 s (9 atoms, 1,400 k-points) to 4.6 min (27 atoms, 100 k-points, cell with vacuum) on 16 vCPUs, summing to 9.1 min.", "r²SCAN single point (54 atoms, 60 k-points, spin-polarised, cell with vacuum): 11 min on 32 vCPUs (AMD EPYC).", "r²SCAN single point (18 atoms, 840 k-points, spin-polarised): 16 s on one H100 GPU.", "r²SCAN relaxation in a fixed cell (27 atoms, 49 k-points, spin-polarised, cell with vacuum, 6 steps): 10 s on one H100 GPU.", "r²SCAN relaxation in a fixed cell (54 atoms, 28 k-points, spin-polarised, cell with vacuum, 5 steps): 2.8 h on 16 vCPUs (AMD EPYC).", "Together these used 66 vCPU-hours and 25 s of an H100.", "These runs were for 5 cuts of its faces together."]}}